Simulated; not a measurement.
{"series": "Core levels of the products of the adsorption of CF2 on hydroxylated amorphous oxides", "what_changes": "the oxide", "about": "These values are gathered from the members' own records, and the series may have further members that aren't given here. A pair of members is compared in the methods that have both. The methods disagree on it if two put it in opposite orders, each by more than any stated margin, and it's otherwise too close to tell if one is within that margin. Signs are counted likewise. A percentage is null where the mean size is within the margin. Agreement between methods doesn't show that they're right.", "quantities": [{"quantity": "C 1s binding energy from the clean face's vacuum level, in eV", "methods_and_checks": ["Plane-wave PAW DFT in VASP 6.6.1, as the difference of total energies with and without a core hole, corrected on a surface for the hole's periodic images. Each functional takes the same structure, which r²SCAN+rVV10 in our DFT code relaxed, mostly from a learned potential's proposal. Each element's binding energies are tied to one measured line, so the functionals' agreement on their size shows little, and it's their changes between members that test them. The runs have a frozen core, and on our test molecules r²SCAN's 2p shifts of Al, Si, P and S were on average 6 to 7% larger than all-electron PySCF's, by up to 0.6 eV, and some metals' were off by as large a share or more. A small shift whose initial- and final-state parts nearly cancel can be off by a larger one. A member with unlike atoms of an element gives the sort that its note names. Unless the quantity names an element, that atom can be of another element from one member to the next, as the one that binds comes first. Outside metals each face has its own zero, its vacuum level, so a change of binding energy between faces includes that of their potentials, and spectra wouldn't show it as it stands. Members can differ in their site and coverage, and their own records have the known errors."], "members": [{"member": "amorphous Al₂O₃ with 7.2 OH per nm²", "note": "1s of C in CHF2, bonded to H and 2 F, and to O of the surface; its sort is unchecked against measurements", "r²SCAN": 297.46, "HSE06": 297.65, "PBEsol": 297.19}, {"member": "amorphous SiO₂ with 4.1 OH per nm²", "note": "1s of C in CF2, bonded to 2 F, and to O and Si of the surface; its sort is unchecked against measurements", "r²SCAN": 296.12, "HSE06": 296.35, "PBEsol": 296.0}, {"member": "amorphous HfO₂ with 6.7 OH per nm²", "note": "1s of C in CHF2, bonded to H and 2 F, and to O of the surface; its sort is unchecked against measurements", "r²SCAN": 295.07, "HSE06": 295.32, "PBEsol": 294.81}], "agreement": {"margin": 0.1, "all methods": {"on_each_member's_sign": {"agree": 3, "disagree": 0}, "on_each_pair's_order": {"agree": 3, "disagree": 0}}, "HSE06 against r²SCAN": {"on_each_member's_sign": {"agree": 3, "disagree": 0}, "on_each_pair's_order": {"agree": 3, "disagree": 0}, "mean_difference": 0.223, "mean_absolute_difference_as_percent_of_the_mean_size": 0.1, "mean_absolute_difference_in_changes_between_members_as_percent_of_their_mean_size": 2.5}, "PBEsol against r²SCAN": {"on_each_member's_sign": {"agree": 3, "disagree": 0}, "on_each_pair's_order": {"agree": 3, "disagree": 0}, "mean_difference": -0.217, "mean_absolute_difference_as_percent_of_the_mean_size": 0.1, "mean_absolute_difference_in_changes_between_members_as_percent_of_their_mean_size": 6.3}}}, {"quantity": "shift from free CF2's C bonded to 2 F, in eV", "methods_and_checks": ["Plane-wave PAW DFT in VASP 6.6.1, as the difference of total energies with and without a core hole, corrected on a surface for the hole's periodic images. Each functional takes the same structure, which r²SCAN+rVV10 in our DFT code relaxed, mostly from a learned potential's proposal. Each element's binding energies are tied to one measured line, so the functionals' agreement on their size shows little, and it's their changes between members that test them. The runs have a frozen core, and on our test molecules r²SCAN's 2p shifts of Al, Si, P and S were on average 6 to 7% larger than all-electron PySCF's, by up to 0.6 eV, and some metals' were off by as large a share or more. A small shift whose initial- and final-state parts nearly cancel can be off by a larger one. A member with unlike atoms of an element gives the sort that its note names. Unless the quantity names an element, that atom can be of another element from one member to the next, as the one that binds comes first. Outside metals each face has its own zero, its vacuum level, so a change of binding energy between faces includes that of their potentials, and spectra wouldn't show it as it stands. Members can differ in their site and coverage, and their own records have the known errors."], "members": [{"member": "amorphous Al₂O₃ with 7.2 OH per nm²", "note": "1s of C in CHF2, bonded to H and 2 F, and to O of the surface; counted from free CF2's C bonded to 2 F; its sort is unchecked against measurements", "r²SCAN": -0.73, "HSE06": -0.91, "PBEsol": -0.93}, {"member": "amorphous SiO₂ with 4.1 OH per nm²", "note": "1s of C in CF2, bonded to 2 F, and to O and Si of the surface; counted from free CF2's C bonded to 2 F; its sort is unchecked against measurements", "r²SCAN": -2.08, "HSE06": -2.22, "PBEsol": -2.11}, {"member": "amorphous HfO₂ with 6.7 OH per nm²", "note": "1s of C in CHF2, bonded to H and 2 F, and to O of the surface; counted from free CF2's C bonded to 2 F; its sort is unchecked against measurements", "r²SCAN": -3.13, "HSE06": -3.25, "PBEsol": -3.3}], "agreement": {"margin": 0.1, "all methods": {"on_each_member's_sign": {"agree": 3, "disagree": 0}, "on_each_pair's_order": {"agree": 3, "disagree": 0}}, "HSE06 against r²SCAN": {"on_each_member's_sign": {"agree": 3, "disagree": 0}, "on_each_pair's_order": {"agree": 3, "disagree": 0}, "mean_difference": -0.147, "mean_absolute_difference_as_percent_of_the_mean_size": 7.4, "mean_absolute_difference_in_changes_between_members_as_percent_of_their_mean_size": 2.5}, "PBEsol against r²SCAN": {"on_each_member's_sign": {"agree": 3, "disagree": 0}, "on_each_pair's_order": {"agree": 3, "disagree": 0}, "mean_difference": -0.133, "mean_absolute_difference_as_percent_of_the_mean_size": 6.7, "mean_absolute_difference_in_changes_between_members_as_percent_of_their_mean_size": 7.1}}}, {"quantity": "F 1s binding energy from the clean face's vacuum level, in eV", "methods_and_checks": ["Plane-wave PAW DFT in VASP 6.6.1, as the difference of total energies with and without a core hole, corrected on a surface for the hole's periodic images. Each functional takes the same structure, which r²SCAN+rVV10 in our DFT code relaxed, mostly from a learned potential's proposal. Each element's binding energies are tied to one measured line, so the functionals' agreement on their size shows little, and it's their changes between members that test them. The runs have a frozen core, and on our test molecules r²SCAN's 2p shifts of Al, Si, P and S were on average 6 to 7% larger than all-electron PySCF's, by up to 0.6 eV, and some metals' were off by as large a share or more. A small shift whose initial- and final-state parts nearly cancel can be off by a larger one. A member with unlike atoms of an element gives the sort that its note names. Unless the quantity names an element, that atom can be of another element from one member to the next, as the one that binds comes first. Outside metals each face has its own zero, its vacuum level, so a change of binding energy between faces includes that of their potentials, and spectra wouldn't show it as it stands. Members can differ in their site and coverage, and their own records have the known errors."], "members": [{"member": "amorphous Al₂O₃ with 7.2 OH per nm²", "note": "1s of F in CHF2, bonded to C; its sort is unchecked against measurements", "r²SCAN": 693.46, "HSE06": 693.47, "PBEsol": 693.37}, {"member": "amorphous SiO₂ with 4.1 OH per nm²", "note": "1s of F in CF2, bonded to C; its sort is unchecked against measurements", "r²SCAN": 692.31, "HSE06": 692.32, "PBEsol": 692.3}, {"member": "amorphous HfO₂ with 6.7 OH per nm²", "note": "1s of F in CHF2, bonded to C, and to Hf of the surface; its sort is unchecked against measurements", "r²SCAN": 690.9, "HSE06": 690.89, "PBEsol": 690.85}], "agreement": {"margin": 0.1, "all methods": {"on_each_member's_sign": {"agree": 3, "disagree": 0}, "on_each_pair's_order": {"agree": 3, "disagree": 0}}, "HSE06 against r²SCAN": {"on_each_member's_sign": {"agree": 3, "disagree": 0}, "on_each_pair's_order": {"agree": 3, "disagree": 0}, "mean_difference": 0.00333, "mean_absolute_difference_as_percent_of_the_mean_size": 0.0, "mean_absolute_difference_in_changes_between_members_as_percent_of_their_mean_size": 0.8}, "PBEsol against r²SCAN": {"on_each_member's_sign": {"agree": 3, "disagree": 0}, "on_each_pair's_order": {"agree": 3, "disagree": 0}, "mean_difference": -0.05, "mean_absolute_difference_as_percent_of_the_mean_size": 0.0, "mean_absolute_difference_in_changes_between_members_as_percent_of_their_mean_size": 3.1}}}, {"quantity": "shift from free CF2's F bonded to C, in eV", "methods_and_checks": ["Plane-wave PAW DFT in VASP 6.6.1, as the difference of total energies with and without a core hole, corrected on a surface for the hole's periodic images. Each functional takes the same structure, which r²SCAN+rVV10 in our DFT code relaxed, mostly from a learned potential's proposal. Each element's binding energies are tied to one measured line, so the functionals' agreement on their size shows little, and it's their changes between members that test them. The runs have a frozen core, and on our test molecules r²SCAN's 2p shifts of Al, Si, P and S were on average 6 to 7% larger than all-electron PySCF's, by up to 0.6 eV, and some metals' were off by as large a share or more. A small shift whose initial- and final-state parts nearly cancel can be off by a larger one. A member with unlike atoms of an element gives the sort that its note names. Unless the quantity names an element, that atom can be of another element from one member to the next, as the one that binds comes first. Outside metals each face has its own zero, its vacuum level, so a change of binding energy between faces includes that of their potentials, and spectra wouldn't show it as it stands. Members can differ in their site and coverage, and their own records have the known errors."], "members": [{"member": "amorphous Al₂O₃ with 7.2 OH per nm²", "note": "1s of F in CHF2, bonded to C; counted from free CF2's F bonded to C; its sort is unchecked against measurements", "r²SCAN": -2.03, "HSE06": -2.0, "PBEsol": -2.16}, {"member": "amorphous SiO₂ with 4.1 OH per nm²", "note": "1s of F in CF2, bonded to C; counted from free CF2's F bonded to C; its sort is unchecked against measurements", "r²SCAN": -3.18, "HSE06": -3.14, "PBEsol": -3.23}, {"member": "amorphous HfO₂ with 6.7 OH per nm²", "note": "1s of F in CHF2, bonded to C, and to Hf of the surface; counted from free CF2's F bonded to C; its sort is unchecked against measurements", "r²SCAN": -4.58, "HSE06": -4.58, "PBEsol": -4.68}], "agreement": {"margin": 0.1, "all methods": {"on_each_member's_sign": {"agree": 3, "disagree": 0}, "on_each_pair's_order": {"agree": 3, "disagree": 0}}, "HSE06 against r²SCAN": {"on_each_member's_sign": {"agree": 3, "disagree": 0}, "on_each_pair's_order": {"agree": 3, "disagree": 0}, "mean_difference": 0.0233, "mean_absolute_difference_as_percent_of_the_mean_size": 0.7, "mean_absolute_difference_in_changes_between_members_as_percent_of_their_mean_size": 1.6}, "PBEsol against r²SCAN": {"on_each_member's_sign": {"agree": 3, "disagree": 0}, "on_each_pair's_order": {"agree": 3, "disagree": 0}, "mean_difference": -0.0933, "mean_absolute_difference_as_percent_of_the_mean_size": 2.9, "mean_absolute_difference_in_changes_between_members_as_percent_of_their_mean_size": 3.1}}}, {"quantity": "shift from the substrate's own line, of a surface atom that the species has changed, in eV", "methods_and_checks": ["Plane-wave PAW DFT in VASP 6.6.1, as the difference of total energies with and without a core hole, corrected on a surface for the hole's periodic images. Each functional takes the same structure, which r²SCAN+rVV10 in our DFT code relaxed, mostly from a learned potential's proposal. Each element's binding energies are tied to one measured line, so the functionals' agreement on their size shows little, and it's their changes between members that test them. The runs have a frozen core, and on our test molecules r²SCAN's 2p shifts of Al, Si, P and S were on average 6 to 7% larger than all-electron PySCF's, by up to 0.6 eV, and some metals' were off by as large a share or more. A small shift whose initial- and final-state parts nearly cancel can be off by a larger one. A member with unlike atoms of an element gives the sort that its note names. Unless the quantity names an element, that atom can be of another element from one member to the next, as the one that binds comes first. Outside metals each face has its own zero, its vacuum level, so a change of binding energy between faces includes that of their potentials, and spectra wouldn't show it as it stands. Members can differ in their site and coverage, and their own records have the known errors."], "members": [{"member": "amorphous Al₂O₃ with 7.2 OH per nm²", "note": "1s of surface O bonded to H, and to C of the species; its sort is unchecked against measurements", "r²SCAN": 4.52, "HSE06": 4.6, "PBEsol": 4.41}, {"member": "amorphous SiO₂ with 4.1 OH per nm²", "note": "2p3/2 of surface Si bonded to 3 O, and to C of the species; its sort is unchecked against measurements", "r²SCAN": -0.55, "HSE06": -0.5, "PBEsol": -0.49}, {"member": "amorphous HfO₂ with 6.7 OH per nm²", "note": "4f7/2 of surface Hf bonded to 6 O, and to F of the species; its sort is unchecked against measurements", "r²SCAN": 0.62, "HSE06": 0.67, "PBEsol": 0.58}], "agreement": {"margin": 0.1, "all methods": {"on_each_member's_sign": {"agree": 3, "disagree": 0}, "on_each_pair's_order": {"agree": 3, "disagree": 0}}, "HSE06 against r²SCAN": {"on_each_member's_sign": {"agree": 3, "disagree": 0}, "on_each_pair's_order": {"agree": 3, "disagree": 0}, "mean_difference": 0.06, "mean_absolute_difference_as_percent_of_the_mean_size": 3.2, "mean_absolute_difference_in_changes_between_members_as_percent_of_their_mean_size": 0.6}, "PBEsol against r²SCAN": {"on_each_member's_sign": {"agree": 3, "disagree": 0}, "on_each_pair's_order": {"agree": 3, "disagree": 0}, "mean_difference": -0.03, "mean_absolute_difference_as_percent_of_the_mean_size": 3.7, "mean_absolute_difference_in_changes_between_members_as_percent_of_their_mean_size": 3.4}}}]}